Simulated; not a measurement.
{"series": "Scattering at Ir(100), with about 8 annealed adsorbed atoms on each nm²", "what_changes": "the element", "about": "These values are gathered from the members' own records, and the series may have further members that aren't given here. A pair of members is compared in the methods that have both. The methods disagree on it if two put it in opposite orders, each by more than any stated margin, and it's otherwise too close to tell if one is within that margin. Signs are counted likewise. A percentage is null where the mean size is within the margin. Agreement between methods doesn't show that they're right.", "quantities": [{"quantity": "drift_lost", "methods_and_checks": ["Plane-wave PAW DFT in the DFT code gave the probabilities with which the face reflects each Bloch state at the Fermi level of a half-infinite crystal into each other one. Boltzmann's equation then gave what that costs a current along the face, with the crystal's own band velocities and one mean free path for all states. Nothing is fitted. Structures were relaxed in r²SCAN (with rVV10 under a sheet), in cells about 1 nm wide, but for steps and ordered layers. A learned potential first relaxed any defects and roughness, and annealed or melted any cover that was laid at random, which may have ordered. All methods share those structures. Faces and their endings were chosen by their geometry, and not by their energies. drift_lost is 0 for a face that keeps every electron's velocity along it, and 1 for a diffuse one, and it passes 1 where electrons are turned back. One minus it is the specularity that gives a thick film the same resistivity under Fuchs' boundary condition on this crystal's own Fermi surface. That isn't the one that the free-electron formula would fit, nor the share that keeps its wavevector. The added resistivity times the thickness is for one such face on a film that is much thicker than the mean free path, and doesn't depend on that path. Both are means over the current's directions in the face, unless one is named. A point defect's cross-section is the rise in drift_lost over the flat bare face's, times the area for each defect. The atoms are frozen. Left out are roughness on scales beyond the cell, any conduction by surface states or by a covering layer itself, collisions while an electron lingers at the face, and a thin film's own quantised bands. This method missed its lab check. The main method differed from 14 measured rises in resistivity of thin single-crystal films, of 6 elemental metals, by a factor of 1.8 on average (all too low), with a guessed roughness or cover and the other face diffuse. In the one magnet it was over fourfold too low. It differed from 12 measured effects of covering or roughening a face by a factor of 2.0 on average, and on differences between one metal's covers did hardly better than predicting none. Nearly all of those measurements are from one laboratory. No compound has a firm check. Earlier calculations of scattering at faces missed too. For adsorbates in eight small cells, a cutoff of 570 eV, a thicker slab and a denser self-consistent mesh each moved drift_lost by at most 1.5%, four times the summed k-points by at most 3% (but one bare face's by 7%), and a deeper and finer relaxation by at most 6%. Cells 1.5 times as wide moved it by at most 3% for four rough faces and by +13% for an oxidised one, and raised four lone adsorbates' cross-sections by 0 to 23%. A smearing of 0.2 eV can itself change a face's reflections. Quantum wave packets, in tight-binding models fitted to DFT, were run on wide unrelaxed films 4 to 10 nm thick, with a lifetime of 15 fs. Their rise over the bulk's resistivity was the following multiple of this model's for the same finite film: 1.07 to 1.4 for rough Cu(111) and Cu(100), 1.4 to 1.6 for rough Rh(111), 1.6 to 2.4 for rough Mo(100), 0.8 to 0.9 for flat Cu(111), 1.2 to 1.3 for flat Rh(111), and 1.6 to 1.9 for flat Mo(100). On flat Cu(100) they gave a rise of 2 to 4%, where this model gives under 0.5%."], "members": [{"member": "flat and bare", "r²SCAN": 0.267, "PBEsol": 0.263, "LAK": 0.266, "PBEsol+SOC": 0.269}, {"member": "about 8 C atoms on each nm², laid at random and annealed", "note": "Its two samples' drift_lost differs by 0.26.", "r²SCAN": 0.687, "PBEsol": 0.683, "LAK": 0.685, "PBEsol+SOC": 0.719}, {"member": "about 8 F atoms on each nm², laid at random and annealed", "r²SCAN": 0.809, "PBEsol": 0.802, "LAK": 0.812, "PBEsol+SOC": 0.79}, {"member": "about 8 H atoms on each nm², laid at random and annealed", "r²SCAN": 0.425, "PBEsol": 0.419, "LAK": 0.43, "PBEsol+SOC": 0.456}, {"member": "about 8 N atoms on each nm², laid at random and annealed", "r²SCAN": 0.867, "PBEsol": 0.858, "LAK": 0.865, "PBEsol+SOC": 0.863}, {"member": "about 8 O atoms on each nm², laid at random and annealed", "note": "Its two samples' drift_lost differs by 0.07.", "r²SCAN": 0.704, "PBEsol": 0.69, "LAK": 0.705, "PBEsol+SOC": 0.71}], "agreement": {"margin": 0.02, "all methods": {"on_each_member's_sign": {"agree": 6, "disagree": 0}, "on_each_pair's_order": {"agree": 14, "disagree": 0, "too_close_to_tell": 1}}, "PBEsol against r²SCAN": {"on_each_member's_sign": {"agree": 6, "disagree": 0}, "on_each_pair's_order": {"agree": 14, "disagree": 0, "too_close_to_tell": 1}, "mean_difference": -0.00733, "mean_absolute_difference_as_percent_of_the_mean_size": 1.2, "mean_absolute_difference_in_changes_between_members_as_percent_of_their_mean_size": 1.6}, "LAK against r²SCAN": {"on_each_member's_sign": {"agree": 6, "disagree": 0}, "on_each_pair's_order": {"agree": 14, "disagree": 0, "too_close_to_tell": 1}, "mean_difference": 0.000667, "mean_absolute_difference_as_percent_of_the_mean_size": 0.4, "mean_absolute_difference_in_changes_between_members_as_percent_of_their_mean_size": 1.2}, "PBEsol+SOC against r²SCAN": {"on_each_member's_sign": {"agree": 6, "disagree": 0}, "on_each_pair's_order": {"agree": 14, "disagree": 0, "too_close_to_tell": 1}, "mean_difference": 0.008, "mean_absolute_difference_as_percent_of_the_mean_size": 2.5, "mean_absolute_difference_in_changes_between_members_as_percent_of_their_mean_size": 8.7}}}]}